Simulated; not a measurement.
{"formula": "LiZnSb", "space_group": "P6_3mc", "property": "dielectric response", "method": {"name": "r²SCAN perturbation theory, at 0 K", "program": "dft", "known_error": "In our tests against measurements, in r²SCAN, electronic permittivities of main-group and closed-shell compounds were typically 4% too high (65 crystals), and static ones from 20 to 40 were 16% off (20, mostly measured at room temperature)."}, "notes": ["In our tests on crystals that have gaps under 1.5 eV and no Pb or Bi, the electronic permittivity was up to 40% off.", "The indices and the reflectance, at normal incidence, hold well below the gap and above the vibrations, and the polarisability is by Clausius and Mossotti's relation. A single permittivity is a mean over directions, and the single index and the reflectance follow from the mean electronic permittivity. The principal indices are listed lowest first, and the birefringence is their spread.", "Tensors have x along a and y in the plane of a and b, and a Born tensor is that of the atom at its site's listed position, with a row for each direction of the field.", "The listed frequencies are harmonic, at Γ and transverse, with each degenerate set given once. Stability away from Γ wasn't calculated.", "The static permittivity is for a cell that keeps its shape, so it leaves out any part from a piezoelectric strain.", "The values leave out spin–orbit coupling.", "The remaining notes are on the crystal's structure and ground state.", "With spin–orbit coupling a gap in r²SCAN is usually too narrow, so it needn't be nearer the real one than the gap without."], "caution": "Some of these results are doubtful; see the notes after them.", "values": {"static_permittivity": 26.1, "electronic_permittivity": 14.4, "ionic_permittivity": 11.7, "refractive_index": 3.8, "principal_refractive_indices": [3.746, 3.746, 3.902], "birefringence": 0.156, "reflectance_below_the_gap": 0.34, "electronic_polarisability_Å3_per_formula_unit": 11.8, "static_permittivity_tensor": [[24.2, 0, 0], [0, 24.2, 0], [0, 0, 30.1]], "electronic_permittivity_tensor": [[14.0, 0, 0], [0, 14.0, 0], [0, 0, 15.2]], "born_charges_e": [{"site": "Li", "mean": 1.51, "tensor": [[1.54, 0, 0], [0, 1.54, 0], [0, 0, 1.43]]}, {"site": "Zn", "mean": 1.55, "tensor": [[1.54, 0, 0], [0, 1.54, 0], [0, 0, 1.58]]}, {"site": "Sb", "mean": -3.06, "tensor": [[-3.08, 0, 0], [0, -3.08, 0], [0, 0, -3.02]]}], "infrared_active_frequencies_cm-1": [148, 159, 172, 228], "permittivity_that_each_adds": [4.26, 0.7, 4.58, 2.16], "other_optical_frequencies_cm-1": [65, 125, 147, 158, 216, 262], "highest_polar_longitudinal_frequency_cm-1": 266}, "structure": {"cell": {"a": 4.42, "c": 7.171}, "sites": [["Li", "2a", 0, 0, 0], ["Zn", "2b", "1/3", "2/3", 0.167], ["Sb", "2b", "1/3", "2/3", 0.7844]], "relaxed_in": "r²SCAN", "starting_structure": "a calculated one from the Materials Project"}, "ground_state": {"method": "r²SCAN", "program": "dft", "energy_above_hull_meV_per_atom": 0, "magnetic_order": "none"}, "notes_on_the_results": {"notes": ["The k-mesh may be coarse for the vibrations. It wasn't refined further, since a small error in their forces would change the static permittivity by under 4%.", "The least direct gap is only 0.81 eV in r²SCAN, whose gaps are usually too narrow, so the electronic permittivity and the figures that grow with it may be too large. In our tests r²SCAN's ε∞ was 7% above measurement in GaAs, but 29% in Cu₂O, whose band edge has d states.", "Of the 11.7 that the ions add to the mean permittivity, 4.58 comes from the vibration at 172 cm⁻¹ (kinetic energy 52% Zn, 37% Sb and 11% Li), 4.26 from that at 148 cm⁻¹ (95% Li) and 2.16 from that at 228 cm⁻¹ (86% Li and 14% Zn). The polar vibrations' mean frequency, weighted by what each adds and taken over inverse squares, is 167 cm⁻¹.", "The lowest optical vibration's kinetic energy is 66% Sb and 34% Zn, and the highest one's 92% Li.", "The remaining notes are on the crystal's structure and ground state.", "Without spin–orbit coupling, a narrow gap in r²SCAN of a compound of Sb, Te, Hg or Tl can be too wide as well as too narrow."]}, "run_times": {"this_property": ["r²SCAN DFPT Γ-point phonons, permittivity and Born charges with their ground state (6 atoms, 245 k-points, 1,764-point k-mesh for the density and further k-points of its own for the field's response): 38 s on 16 vCPUs (AMD EPYC)."]}}